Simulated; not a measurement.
{"formula": "SrZnOS", "space_group": "Cmc2_1", "property": "large polarons", "method": {"name": "r²SCAN, by Fröhlich's model and Feynman's solution of it, from the band masses, the Born charges and the vibrations at Γ", "program": "dft", "known_error": "In our tests on six simple semiconductors and halides, the electrons' coupling lay within 20% of the value that follows from measurements in five (listed by Devreese, arXiv:cond-mat/0004497) and was half of it in CuCl (whose measured phonon we took from memory), and holes, edges of d or f bands and compounds of Pb, Bi or Po weren't tested."}, "notes": ["Masses are in electron masses, at the polar phonons' energy from each band edge, and α is the Fröhlich coupling. The model leaves out short-range forces, which can trap a carrier whatever its α.", "The remaining notes are on the crystal's structure and ground state.", "The gap in r²SCAN is typically 20 to 30% too narrow, by our tests."], "structure": {"cell": {"a": 3.917, "b": 13.339, "c": 5.969}, "sites": [["Sr", "4a", 0, 0.1511, 0], ["Zn", "4a", 0, 0.4325, 0.076], ["O", "4a", 0, 0.4454, 0.4052], ["S", "4a", 0, 0.1664, 0.4978]], "relaxed_in": "r²SCAN", "starting_structure": "a calculated one from the Open Quantum Materials Database"}, "values": {"electron_frohlich_coupling": 1.29, "electron_polaron_binding_meV": 59, "electron_polaron_mass_m_e": 0.37, "hole_frohlich_coupling": 2.65, "hole_polaron_binding_meV": 124, "hole_polaron_mass_m_e": 2.4, "mean_longitudinal_polar_phonon_meV": 45}, "ground_state": {"method": "r²SCAN", "program": "dft", "energy_above_hull_meV_per_atom": 9, "magnetic_order": "none"}, "notes_on_the_results": {"notes": ["ε∞ is 4.24 and ε₀ is 9.92, and 1/ε∞ − 1/ε₀, as a mean over directions, is 0.134. The longitudinal polar modes that screen most lie between 30 and 72 meV.", "Electrons, at Γ: the conductivity mass is 0.29, and α uses ⟨√m⟩² = 0.29. Summed over the polar modes, α is 1.29, and with a mean phonon of 45 meV the length √(ħ/2mω) is 17.0 Å. The polaron is bound by 58.8 meV, and its mass is 0.37.", "Holes, at Γ: the conductivity mass is 1.3, and α uses ⟨√m⟩² = 1.3, over 2 bands. Summed over the polar modes, α is 2.65, and with a mean phonon of 45 meV the length √(ħ/2mω) is 8.2 Å. The polaron is bound by 124 meV, and its mass is 2.4. With the band's anisotropy, the coupling is taken to add to the polaron's mass as α = 2.97 would in a round band. The bands' mixing, which is left out, would make the polaron heavier. By direction and band, the masses run from about 0.29 to 2.8 or more, so one mass stands for them only roughly.", "The remaining notes are on the crystal's structure and ground state.", "The crystal lies 9 meV per atom above another structure of this formula, one from OQMD in space group P6_3mc."]}, "run_times": {"this_property": ["r²SCAN DFPT Γ-point phonons, permittivity and Born charges with their ground state (8 atoms, 60 k-points, further k-points of its own for the field's response): 18 s on 16 vCPUs (AMD EPYC).", "r²SCAN single point with band energies (8 atoms, 60 k-points, bands at 56 k-points): 10 s on 4 vCPUs (AMD EPYC).", "Together these used 5.5 vCPU-minutes."]}}